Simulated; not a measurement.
{"formula": "ZnNi2O4", "space_group": "I4_1/a", "property": "band gap and magnetic moments under pressure", "method": {"name": "r²SCAN+U (U = 2.4 eV on Ni), from cells of slightly less and more volume with the shape and atoms relaxed, at 0 K", "program": "dft", "known_error": "In our tests of r²SCAN on nine mostly stiff crystals without moments, the gap's dE/d ln V was on average 1.0 eV from the measured one and its dE/dP 7 meV per GPa, though a soft crystal's error per GPa can be many times that, and those tests say nothing of a magnet's slopes."}, "notes": ["The remaining notes are on the crystal's structure and ground state.", "In our tests on oxides, the gap in r²SCAN with a U missed measured ones by 0.5 eV on average, and was about as often too wide as too narrow.", "r²SCAN+U can choose the wrong magnetic order, or give one to a crystal that really has none."], "caution": "Some of these results are doubtful; see the notes after them.", "values": {"gap_slope_with_pressure_meV_per_GPa": 4.2, "gap_slope_with_log_volume_eV": -0.81, "least_direct_gap_slope_with_log_volume_eV": -1.53, "log_moment_slope_with_log_volume": 1.18, "hydrostatic_bulk_modulus_GPa": 190}, "structure": {"origin_choice": 2, "cell": {"a": 5.861, "c": 8.013}, "sites": [["Zn", "4a", 0, 0.25, 0.125], ["Ni", "8d", 0, 0, 0.5], ["O", "16f", 0.0225, 0.0224, 0.7356]], "relaxed_in": "r²SCAN+U (U = 2.4 eV on Ni)", "starting_structure": "a calculated one from the Materials Project"}, "ground_state": {"method": "r²SCAN+U", "program": "dft", "energy_above_hull_meV_per_atom": 0, "band_gap_eV": 0.19, "magnetic_order": "ferromagnetic"}, "notes_on_the_results": {"notes": ["With 1% less and more volume (steps of 0.01 in ln V), and the shape and atoms relaxed, in the same magnetic order, the pressure changes by +1.95 and −1.86 GPa, which is a bulk modulus of 190 GPa. Each 1% of volume changes a by 0.35% and c by 0.30%.", "The r²SCAN+U gap changes by +8 meV when squeezed and by −8 meV when stretched, so dE/d ln V is −0.81 eV and dE/dP is 4.2 meV per GPa.", "The least direct gap changes by +15 meV when squeezed and by −15 meV when stretched, so its dE/d ln V is −1.53 eV and its dE/dP is 8.1 meV per GPa.", "The integral of the spin density's size, which is 0.36 μB per atom, changes by −1.15% when squeezed and by +1.21% when stretched, so d ln m/d ln V is 1.18. The net moment doesn't change.", "A slope of under 1 eV in the volume is within the method's error, so even its sign is unsure.", "The remaining notes are on the crystal's structure and ground state.", "The crystal's relaxation began in space group P-1 with 14 atoms in the primitive cell, and ended within 0.03 Å of the higher symmetry of space group I4_1/a."]}, "run_times": {"this_property": ["r²SCAN+U relaxation in a fixed cell, 9 runs (14 atoms, 7×7×7 k-mesh, spin-polarised): from 25 s (1 step) to 86 s (5 steps) on 16 vCPUs (AMD EPYC), summing to 8.7 min.", "r²SCAN+U single point with band energies, 3 runs (14 atoms, 7×7×7 k-mesh, spin-polarised): from 32 s (bands at 244 k-points) to 55 s (bands at 489 k-points) on 16 vCPUs (AMD EPYC), summing to 2.2 min.", "Together these used 2.9 vCPU-hours."]}}